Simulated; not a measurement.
{"material": "K(110) on CoSi₂(110) (fluorite structure)", "family": "metal films on silicides and a germanide", "design": {"metal": "K(110)", "substrate": "CoSi2(110)"}, "interface": "K(110) on CoSi₂(110) (fluorite structure)", "metal_structure": "bcc", "model": "A clean film on a clean face, at 0 K. It is strained to a common cell with at least six of its atoms to a layer, and never to a smaller one or a multiple of that, even where the two lattices match, so it usually meets the face at many different sites. The work of adhesion is the work to part them, or twice the metal's surface energy if that is less. The contact angle follows from it by the Young–Dupré equation.", "method": "r²SCAN+rVV10 with PAW at 450 eV, in the DFT code. The learned potential PET-MAD searched for the face's reconstruction and the film's placing, and DFT relaxed the lowest that it found, with the ceramic's lower half held and the film's outer layers rigid. There is no dipole correction. Each material's crystal and surface energy, and an insulator's band edges, were calculated once beforehand, and aren't among this design's timed runs.", "check_against_measurements": {"summary": "No measurement of wetting was found for these crystals, so the values are unchecked. On insulating oxides and halides, the same method's changes were 0.73 J/m² off, against 0.84 for predicting none.", "properties": {}}, "caution": "Some of these results are doubtful; see the notes after them.", "work_of_adhesion_J_per_m2": 0.26, "work_to_part_J_per_m2": 1.23, "work_to_part_before_sides_relax_J_per_m2": 1.28, "work_to_part_by_PET_MAD_J_per_m2": 1.06, "given_back_as_sides_relax_J_per_m2": {"film": 0.02, "ceramic": 0.02}, "contact_angle_degrees": 0, "metal_surface_energy_J_per_m2": 0.13, "ceramic_surface_energy_mean_of_both_faces_J_per_m2": 2.19, "first_layer_above_highest_ceramic_atom_angstrom": 2.63, "first_layer_to_nearest_ceramic_atom": {"K–Si": {"least_angstrom": 3.43, "mean_angstrom": 3.54, "film_atoms": 6, "film_atoms_near_the_least": 6, "near_means_within_angstrom": 0.35}, "K–Co": {"least_angstrom": 2.89, "mean_angstrom": 3.26, "film_atoms": 6, "film_atoms_near_the_least": 3, "near_means_within_angstrom": 0.35}}, "in_the_top_angstrom_of_a_cell_of_the_bare_face": "1 Co and 2 Si", "area_angstrom2": 119.5, "film_principal_strains": [0.0012, 0.0012], "angle_as_laid_between_film_shortest_in_plane_bond_and_face_shortest_repeat_degrees": 35.3, "k_mesh": [3, 2, 1], "crystals": ["CoSi₂ is indexed in Fm-3m, with a = 5.308 Å, as DFT relaxed it. It started from the Crystallography Open Database's entry 1008148, which PET-MAD relaxed first."], "structure_relaxed_by_PET_MAD": {"cell_angstrom": [[7.506, 5.308, 0.0], [-7.506, 10.615, 0.0], [0.0, 0.0, 32.813]], "elements": ["Si", "Si", "Si", "Si", "Si", "Si", "Si", "Si", "Si", "Si", "Si", "Si", "Co", "Co", "Co", "Co", "Co", "Co", "Si", "Si", "Si", "Si", "Si", "Si", "Si", "Si", "Si", "Si", "Si", "Si", "Co", "Co", "Co", "Co", "Co", "Co", "Si", "Si", "Si", "Si", "Si", "Si", "Si", "Si", "Si", "Si", "Si", "Si", "Co", "Co", "Co", "Co", "Co", "Co", "Si", "Si", "Si", "Si", "Si", "Si", "Si", "Si", "Si", "Si", "Si", "Si", "Co", "Co", "Co", "Co", "Co", "Co", "Si", "Si", "Si", "Si", "Si", "Si", "Si", "Si", "Si", "Si", "Si", "Si", "Co", "Co", "Co", "Co", "Co", "Co", "K", "K", "K", "K", "K", "K", "K", "K", "K", "K", "K", "K", "K", "K", "K", "K", "K", "K", "K", "K", "K", "K", "K", "K"], "positions_angstrom": [[-1.87, 9.302, 5.572], [5.636, 3.995, 5.572], [1.883, 3.995, 5.572], [1.883, 9.302, 5.572], [-5.623, 9.302, 5.572], [-1.87, 3.995, 5.572], [-1.87, 6.629, 5.571], [-1.87, 11.936, 5.571], [-5.623, 11.936, 5.571], [1.883, 6.629, 5.571], [1.883, 11.936, 5.571], [5.636, 6.629, 5.571], [-3.746, 5.311, 5.5], [-3.746, 10.619, 5.5], [-7.499, 10.619, 5.5], [0.007, 5.311, 5.5], [0.007, 10.619, 5.5], [3.76, 5.311, 5.5], [-3.749, 6.624, 7.375], [-3.749, 11.932, 7.375], [0.004, 1.316, 7.375], [0.004, 6.624, 7.375], [0.004, 11.932, 7.375], [3.757, 6.624, 7.375], [-3.749, 9.303, 7.374], [3.757, 3.996, 7.374], [0.004, 3.996, 7.374], [0.004, 9.303, 7.374], [0.004, 14.611, 7.374], [3.757, 9.303, 7.374], [-1.873, 7.964, 7.408], [-1.873, 13.272, 7.408], [1.88, 2.656, 7.408], [1.88, 7.964, 7.408], [-5.626, 7.964, 7.408], [-1.873, 2.656, 7.408], [-1.876, 9.288, 9.267], [5.63, 3.981, 9.267], [1.877, 3.981, 9.267], [1.877, 9.288, 9.267], [-5.63, 9.288, 9.267], [-1.876, 3.981, 9.267], [-1.876, 6.635, 9.267], [-1.876, 11.942, 9.267], [1.877, 1.327, 9.267], [1.877, 6.635, 9.267], [1.877, 11.942, 9.267], [5.63, 6.635, 9.267], [-3.753, 5.308, 9.267], [-3.753, 10.616, 9.267], [0.0, 0.0, 9.267], [-0.0, 5.308, 9.267], [-0.0, 10.616, 9.267], [3.753, 5.308, 9.267], [-3.749, 6.641, 11.144], [-3.749, 11.951, 11.144], [0.004, 1.306, 11.191], [0.003, 6.612, 11.189], [0.004, 11.921, 11.188], [3.756, 6.64, 11.148], [-3.752, 9.277, 11.142], [3.757, 3.969, 11.144], [0.003, 3.996, 11.188], [0.003, 9.304, 11.186], [0.003, 14.615, 11.188], [3.757, 9.274, 11.139], [-1.865, 7.96, 11.128], [-1.863, 13.269, 11.127], [1.868, 2.652, 11.129], [1.865, 7.958, 11.124], [-5.64, 7.96, 11.126], [-1.866, 2.65, 11.13], [-1.879, 9.294, 12.995], [5.626, 3.983, 13.006], [1.886, 3.982, 13.006], [1.889, 9.29, 12.992], [-5.617, 9.292, 13.0], [-1.878, 3.984, 13.004], [-1.882, 6.619, 12.99], [-1.877, 11.934, 12.988], [-5.621, 11.933, 12.999], [1.89, 6.627, 12.994], [1.886, 11.932, 12.987], [5.628, 6.625, 12.999], [-3.751, 5.3, 12.947], [-3.75, 10.611, 12.949], [-7.503, 10.608, 13.065], [0.003, 5.301, 13.062], [0.002, 10.608, 13.061], [3.755, 5.3, 12.954], [7.5, 7.948, 15.556], [11.251, 10.612, 15.849], [7.503, 13.256, 15.477], [3.666, 10.624, 15.813], [3.834, 15.895, 15.823], [0.032, 13.269, 15.506], [10.14, 7.282, 19.766], [6.446, 4.574, 19.771], [8.468, 11.402, 19.796], [4.782, 8.686, 19.762], [7.356, 15.899, 19.605], [3.536, 13.254, 19.804], [7.384, 7.874, 23.564], [11.137, 10.528, 23.564], [6.133, 12.298, 23.564], [2.38, 9.644, 23.564], [4.882, 16.721, 23.564], [1.129, 14.067, 23.564], [9.886, 6.99, 27.313], [6.133, 4.336, 27.313], [8.635, 11.413, 27.313], [4.882, 8.759, 27.313], [7.384, 15.836, 27.313], [3.631, 13.182, 27.313]]}, "structure_relaxed_by_DFT": {"cell_angstrom": [[7.506, 5.308, 0.0], [-7.506, 10.615, 0.0], [0.0, 0.0, 32.813]], "elements": ["Si", "Si", "Si", "Si", "Si", "Si", "Si", "Si", "Si", "Si", "Si", "Si", "Co", "Co", "Co", "Co", "Co", "Co", "Si", "Si", "Si", "Si", "Si", "Si", "Si", "Si", "Si", "Si", "Si", "Si", "Co", "Co", "Co", "Co", "Co", "Co", "Si", "Si", "Si", "Si", "Si", "Si", "Si", "Si", "Si", "Si", "Si", "Si", "Co", "Co", "Co", "Co", "Co", "Co", "Si", "Si", "Si", "Si", "Si", "Si", "Si", "Si", "Si", "Si", "Si", "Si", "Co", "Co", "Co", "Co", "Co", "Co", "Si", "Si", "Si", "Si", "Si", "Si", "Si", "Si", "Si", "Si", "Si", "Si", "Co", "Co", "Co", "Co", "Co", "Co", "K", "K", "K", "K", "K", "K", "K", "K", "K", "K", "K", "K", "K", "K", "K", "K", "K", "K", "K", "K", "K", "K", "K", "K"], "positions_angstrom": [[-1.87, 9.302, 5.572], [5.636, 3.995, 5.572], [1.883, 3.995, 5.572], [1.883, 9.302, 5.572], [-5.623, 9.302, 5.572], [-1.87, 3.995, 5.572], [-1.87, 6.629, 5.571], [-1.87, 11.936, 5.571], [-5.623, 11.936, 5.571], [1.883, 6.629, 5.571], [1.883, 11.936, 5.571], [5.636, 6.629, 5.571], [-3.746, 5.311, 5.5], [-3.746, 10.619, 5.5], [-7.499, 10.619, 5.5], [0.007, 5.311, 5.5], [0.007, 10.619, 5.5], [3.76, 5.311, 5.5], [-3.749, 6.624, 7.375], [-3.749, 11.932, 7.375], [0.004, 1.316, 7.375], [0.004, 6.624, 7.375], [0.004, 11.932, 7.375], [3.757, 6.624, 7.375], [-3.749, 9.303, 7.374], [3.757, 3.996, 7.374], [0.004, 3.996, 7.374], [0.004, 9.303, 7.374], [0.004, 14.611, 7.374], [3.757, 9.303, 7.374], [-1.873, 7.964, 7.408], [-1.873, 13.272, 7.408], [1.88, 2.656, 7.408], [1.88, 7.964, 7.408], [-5.626, 7.964, 7.408], [-1.873, 2.656, 7.408], [-1.876, 9.288, 9.267], [5.63, 3.981, 9.267], [1.877, 3.981, 9.267], [1.877, 9.288, 9.267], [-5.63, 9.288, 9.267], [-1.876, 3.981, 9.267], [-1.876, 6.635, 9.267], [-1.876, 11.942, 9.267], [1.877, 1.327, 9.267], [1.877, 6.635, 9.267], [1.877, 11.942, 9.267], [5.63, 6.635, 9.267], [-3.753, 5.308, 9.267], [-3.753, 10.616, 9.267], [0.0, 0.0, 9.267], [0.0, 5.308, 9.267], [0.0, 10.616, 9.267], [3.753, 5.308, 9.267], [-3.75, 6.645, 11.14], [-3.75, 11.954, 11.14], [0.003, 1.31, 11.182], [0.004, 6.617, 11.182], [0.002, 11.925, 11.182], [3.756, 6.644, 11.142], [-3.753, 9.28, 11.14], [3.753, 3.973, 11.141], [0.001, 4.0, 11.182], [0.002, 9.308, 11.182], [0.0, 14.616, 11.182], [3.754, 9.279, 11.14], [-1.865, 7.962, 11.116], [-1.866, 13.271, 11.116], [1.869, 2.655, 11.116], [1.87, 7.962, 11.116], [-5.637, 7.962, 11.116], [-1.866, 2.654, 11.116], [-1.88, 9.273, 12.994], [5.626, 3.964, 12.997], [1.891, 3.962, 12.998], [1.89, 9.272, 12.997], [-5.615, 9.274, 12.995], [-1.88, 3.963, 12.997], [-1.883, 6.651, 12.996], [-1.882, 11.963, 12.999], [-5.62, 11.963, 13.001], [1.888, 6.654, 13.0], [1.887, 11.961, 12.997], [5.624, 6.655, 13.0], [-3.749, 5.308, 12.958], [-3.75, 10.618, 12.958], [-7.503, 10.618, 13.076], [0.004, 5.308, 13.076], [0.004, 10.617, 13.079], [3.757, 5.309, 12.962], [7.506, 7.969, 15.579], [11.253, 10.619, 15.864], [7.498, 13.265, 15.554], [3.695, 10.625, 15.844], [3.808, 15.92, 15.843], [0.019, 13.288, 15.56], [10.116, 7.255, 19.822], [6.416, 4.536, 19.772], [8.455, 11.421, 19.778], [4.766, 8.693, 19.826], [7.382, 15.917, 19.689], [3.633, 13.247, 19.812], [7.384, 7.877, 23.568], [11.137, 10.531, 23.568], [6.133, 12.3, 23.568], [2.38, 9.646, 23.568], [4.882, 16.723, 23.568], [1.129, 14.069, 23.568], [9.886, 6.992, 27.317], [6.133, 4.338, 27.317], [8.635, 11.415, 27.317], [4.882, 8.762, 27.317], [7.384, 15.838, 27.317], [3.631, 13.185, 27.317]]}, "work_of_adhesion_is_capped": "The calculated work to part is larger than the metal's own work of cohesion, so the work of adhesion is the latter. The work to part is the interface's, and a margin of under about 0.1 J/m² doesn't settle which would break first.", "notes_on_the_results": {"warnings": ["The first layer's atoms have moved sideways against one another by 1.2 Å in rms, so that layer has turned or rearranged under the rest of the film, and the results are for that structure. In PET-MAD this placing takes 1.06 J/m² to part, against a median of 1.06 for all 16."]}, "run_times": ["search of a film's placings with PET-MAD (114 atoms): 151 s on 16 vCPUs (AMD EPYC).", "r²SCAN+rVV10 relaxation of a slab, 5 runs (24 to 114 atoms): 26 to 238 s each on 16 vCPUs (AMD EPYC)."]}